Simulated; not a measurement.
{"material": "InP/Cd₀.₁₂₅Mg₀.₈₇₅Se on InP(110)", "family": "junctions between semiconductors of different families", "design": {"substrate": "InP", "face": "110", "first": "InP", "second": "Cd0.125Mg0.875Se"}, "junction": "InP/Cd₀.₁₂₅Mg₀.₈₇₅Se on InP(110)", "substrate": "InP", "face": "110", "method": "VASP. Each layer is strained to the substrate's lattice and relaxed in r²SCAN+rVV10. Its band edges are HSE06's, plus the shift that spin–orbit coupling gives the valence edge in r²SCAN. A superlattice of the two, relaxed in r²SCAN, lines them up. An alloy's conduction edge is the centre of its lowest unfolded valley. Its valence edge comes from the centre of its cell's three top levels, split again by the standard three-band formula, with its parents' calculated splitting under this strain and the cell's own strength of spin–orbit coupling.", "check_against_measurements": {"summary": "Against 14 measured junctions between families, the barrier for holes missed by 0.38 eV on average and by up to 0.75. Ten have germanium or its tin alloy as one side, six of them from one laboratory, and all ten steps came out too large in size. Only two join a III–V to a II–VI, and both came out about 0.2 eV too small. The other two, with silicon and copper chloride, came out 0.6 eV too small, and silicon-rich layers were left out of these rules after that was seen. Ten were measured on (001), where the offset depends on the interface's make-up, and all were calculated on (110). Barriers for electrons missed by 0.34 on average, their changes were no better than predicting none, and the gaps weren't scored.", "properties": {"barrier for holes": {"bar": "missed, with values 0.38 eV off on average against a bar of 0.34, though its error in a change is 0.17 where predicting no change has 0.49", "least_change_taken_as_resolved": "0.65 eV"}}, "failed": {"barrier for electrons": "an error in a change of 0.34 eV, against a bar of 0.17 and 0.33 for predicting no change"}}, "limits": "The atoms are at rest and the interfaces abrupt. Each layer is taken as coherent and uniform, whether or not it could be grown so. This method's gaps are mostly too small, by up to about 0.3 eV in cubic III–V compounds, 0.5 in cubic II–VI ones and 0.9 in ZnO, so it can close a narrow gap that is really open. Real interfaces between families mix and dope each other, which is left out. Against the centre of the top levels in cells of 256 atoms, in r²SCAN without spin–orbit coupling, an alloy's valence edge was mostly within 0.04 eV, but up to 0.12 too low in alloys of very unlike anions, whose highest, partly localised level lay up to 0.18 above it. The small cell also mixes the valleys, so the conduction edge can lie 0.3 eV above the cell's lowest level, and is then uncertain by about 0.1.", "definition": "A barrier is the step in energy that a carrier meets in passing from the first layer into the second, as the mean of the superlattice's two interfaces. For electrons it is the second layer's conduction edge less the first's, and for holes the first layer's valence edge less the second's.", "barriers_eV": {"HSE06": {"electrons": 0.605, "holes": 1.239}, "HSE06 with spin–orbit coupling": {"electrons": 0.605, "holes": 1.166}}, "alignment_as_calculated": "of type I, with both carriers in the first layer, though its smaller barrier is near enough to zero for the method's error to change the type", "first_layer": {"material": "InP", "cell": "four atoms", "unstrained_a_by_Vegards_law_A": 5.885, "mean_strain_in_plane_percent": 0.0, "strain_along_growth_axis_percent": -0.0, "mean_tensile_stress_in_plane_GPa": -0.0, "mean_bond_lengths_A": {"In–P": 2.548}, "band_gap_eV": {"HSE06": 1.411, "HSE06 with spin–orbit coupling": 1.384}, "HSE06_valleys_above_conduction_edge_eV": {"Γ": [0.0], "L": [0.81, 0.81, 0.81, 0.81], "X": [0.97, 0.97, 0.97], "Δ": [1.04, 1.04, 1.04]}, "r2SCAN_splitting_of_top_two_valence_bands_eV": 0.0, "structure_before_relaxing": {"cell_A": [[4.161, 0.0, 0.0], [0.0, 5.885, 0.0], [0.0, 0.0, 4.161]], "symbols": ["In", "P", "In", "P"], "positions_A": [[0.0, 0.0, 1.04], [0.0, 1.471, 3.121], [2.081, 2.942, 3.121], [2.081, 4.414, 1.04]]}, "structure_after_relaxing": {"cell_A": [[4.161, 0.0, 0.0], [0.0, 5.885, 0.0], [0.0, 0.0, 4.161]], "symbols": ["In", "P", "In", "P"], "positions_A": [[0.0, 0.0, 1.04], [0.0, 1.471, 3.121], [2.081, 2.942, 3.121], [2.081, 4.414, 1.04]]}}, "second_layer": {"material": "Cd0.125Mg0.875Se", "cell": "one special quasirandom structure of 32 atoms", "unstrained_a_by_Vegards_law_A": 5.957, "mean_strain_in_plane_percent": -1.21, "strain_along_growth_axis_percent": 1.11, "mean_tensile_stress_in_plane_GPa": -0.9, "mean_bond_lengths_A": {"Cd–Se": 2.636, "Mg–Se": 2.559}, "band_gap_eV": {"HSE06": 3.255, "HSE06 with spin–orbit coupling": 3.155}, "HSE06_valleys_above_conduction_edge_eV": {"Γ": [0.0], "X": [0.9, 0.91, 0.86], "Δ": [1.08, 1.08, 1.04], "L": [1.68, 1.68, 1.57, 1.56]}, "splitting_of_top_two_valence_bands_from_its_parents_under_this_strain_eV": 0.07, "small_cells_own_highest_level_above_the_valence_edge_eV": 0.01, "structure_before_relaxing": {"cell_A": [[8.323, 0.0, 0.0], [0.0, 11.77, 0.0], [0.0, 0.0, 8.486]], "symbols": ["Cd", "Se", "Mg", "Se", "Mg", "Se", "Cd", "Se", "Mg", "Se", "Mg", "Se", "Mg", "Se", "Mg", "Se", "Mg", "Se", "Mg", "Se", "Mg", "Se", "Mg", "Se", "Mg", "Se", "Mg", "Se", "Mg", "Se", "Mg", "Se"], "positions_A": [[0.0, 0.0, 1.061], [0.0, 1.471, 3.182], [2.081, 2.942, 3.182], [2.081, 4.414, 1.061], [0.0, 0.0, 5.304], [0.0, 1.471, 7.425], [2.081, 2.942, 7.425], [2.081, 4.414, 5.304], [0.0, 5.885, 1.061], [0.0, 7.356, 3.182], [2.081, 8.828, 3.182], [2.081, 10.299, 1.061], [0.0, 5.885, 5.304], [0.0, 7.356, 7.425], [2.081, 8.828, 7.425], [2.081, 10.299, 5.304], [4.161, 0.0, 1.061], [4.161, 1.471, 3.182], [6.242, 2.942, 3.182], [6.242, 4.414, 1.061], [4.161, 0.0, 5.304], [4.161, 1.471, 7.425], [6.242, 2.942, 7.425], [6.242, 4.414, 5.304], [4.161, 5.885, 1.061], [4.161, 7.356, 3.182], [6.242, 8.828, 3.182], [6.242, 10.299, 1.061], [4.161, 5.885, 5.304], [4.161, 7.356, 7.425], [6.242, 8.828, 7.425], [6.242, 10.299, 5.304]]}, "structure_after_relaxing": {"cell_A": [[8.323, 0.0, 0.0], [0.0, 11.77, 0.0], [0.0, 0.0, 8.518]], "symbols": ["Cd", "Se", "Mg", "Se", "Mg", "Se", "Cd", "Se", "Mg", "Se", "Mg", "Se", "Mg", "Se", "Mg", "Se", "Mg", "Se", "Mg", "Se", "Mg", "Se", "Mg", "Se", "Mg", "Se", "Mg", "Se", "Mg", "Se", "Mg", "Se"], "positions_A": [[-0.01, 0.01, 1.072], [-0.004, 1.497, 3.253], [2.088, 2.951, 3.207], [2.081, 4.441, 1.127], [-0.002, -0.021, 5.312], [-0.05, 1.462, 7.392], [2.102, 2.974, 7.452], [2.081, 4.46, 5.271], [-0.004, 5.909, 1.077], [-0.003, 7.354, 3.194], [2.082, 8.827, 3.183], [2.133, 10.246, 1.054], [-0.007, 5.92, 5.322], [0.0, 7.34, 7.461], [2.082, 8.826, 7.439], [2.081, 10.27, 5.314], [4.161, 0.025, 1.078], [4.161, 1.454, 3.207], [6.232, 2.962, 3.201], [6.241, 4.405, 1.07], [4.163, -0.016, 5.319], [4.228, 1.417, 7.449], [6.24, 2.995, 7.441], [6.239, 4.424, 5.316], [4.165, 5.911, 1.08], [4.163, 7.343, 3.205], [6.239, 8.826, 3.185], [6.18, 10.234, 1.059], [4.164, 5.914, 5.335], [4.16, 7.335, 7.462], [6.241, 8.826, 7.44], [6.241, 10.262, 5.313]]}}, "superlattice_before_relaxing": {"cell_A": [[8.323, 0.0, 0.0], [0.0, 11.77, 0.0], [0.0, 0.0, 33.682]], "symbols": ["In", "P", "In", "P", "In", "P", "In", "P", "In", "P", "In", "P", "In", "P", "In", "P", "In", "P", "In", "P", "In", "P", "In", "P", "In", "P", "In", "P", "In", "P", "In", "P", "In", "P", "In", "P", "In", "P", "In", "P", "In", "P", "In", "P", "In", "P", "In", "P", "In", "P", "In", "P", "In", "P", "In", "P", "In", "P", "In", "P", "In", "P", "In", "P", "Cd", "Se", "Mg", "Se", "Mg", "Se", "Cd", "Se", "Mg", "Se", "Mg", "Se", "Mg", "Se", "Mg", "Se", "Mg", "Se", "Mg", "Se", "Mg", "Se", "Mg", "Se", "Mg", "Se", "Mg", "Se", "Mg", "Se", "Mg", "Se", "Cd", "Se", "Mg", "Se", "Mg", "Se", "Cd", "Se", "Mg", "Se", "Mg", "Se", "Mg", "Se", "Mg", "Se", "Mg", "Se", "Mg", "Se", "Mg", "Se", "Mg", "Se", "Mg", "Se", "Mg", "Se", "Mg", "Se", "Mg", "Se"], "positions_A": [[0.0, 0.0, 1.04], [0.0, 1.471, 3.121], [2.081, 2.942, 3.121], [2.081, 4.414, 1.04], [0.0, 0.0, 5.202], [0.0, 1.471, 7.282], [2.081, 2.942, 7.282], [2.081, 4.414, 5.202], [0.0, 0.0, 9.363], [0.0, 1.471, 11.444], [2.081, 2.942, 11.444], [2.081, 4.414, 9.363], [0.0, 0.0, 13.524], [0.0, 1.471, 15.605], [2.081, 2.942, 15.605], [2.081, 4.414, 13.524], [0.0, 5.885, 1.04], [0.0, 7.356, 3.121], [2.081, 8.828, 3.121], [2.081, 10.299, 1.04], [0.0, 5.885, 5.202], [0.0, 7.356, 7.282], [2.081, 8.828, 7.282], [2.081, 10.299, 5.202], [0.0, 5.885, 9.363], [0.0, 7.356, 11.444], [2.081, 8.828, 11.444], [2.081, 10.299, 9.363], [0.0, 5.885, 13.524], [0.0, 7.356, 15.605], [2.081, 8.828, 15.605], [2.081, 10.299, 13.524], [4.161, 0.0, 1.04], [4.161, 1.471, 3.121], [6.242, 2.942, 3.121], [6.242, 4.414, 1.04], [4.161, 0.0, 5.202], [4.161, 1.471, 7.282], [6.242, 2.942, 7.282], [6.242, 4.414, 5.202], [4.161, 0.0, 9.363], [4.161, 1.471, 11.444], [6.242, 2.942, 11.444], [6.242, 4.414, 9.363], [4.161, 0.0, 13.524], [4.161, 1.471, 15.605], [6.242, 2.942, 15.605], [6.242, 4.414, 13.524], [4.161, 5.885, 1.04], [4.161, 7.356, 3.121], [6.242, 8.828, 3.121], [6.242, 10.299, 1.04], [4.161, 5.885, 5.202], [4.161, 7.356, 7.282], [6.242, 8.828, 7.282], [6.242, 10.299, 5.202], [4.161, 5.885, 9.363], [4.161, 7.356, 11.444], [6.242, 8.828, 11.444], [6.242, 10.299, 9.363], [4.161, 5.885, 13.524], [4.161, 7.356, 15.605], [6.242, 8.828, 15.605], [6.242, 10.299, 13.524], [8.313, 0.01, 17.717], [8.319, 1.497, 19.898], [2.088, 2.951, 19.853], [2.081, 4.441, 17.773], [8.32, 11.749, 21.957], [8.272, 1.462, 24.038], [2.102, 2.974, 24.097], [2.081, 4.46, 21.916], [8.319, 5.909, 17.723], [8.32, 7.354, 19.839], [2.082, 8.827, 19.828], [2.133, 10.246, 17.7], [8.316, 5.92, 21.967], [0.0, 7.34, 24.106], [2.082, 8.826, 24.084], [2.081, 10.27, 21.96], [4.161, 0.025, 17.724], [4.161, 1.454, 19.852], [6.232, 2.962, 19.846], [6.241, 4.405, 17.715], [4.163, 11.754, 21.965], [4.228, 1.417, 24.094], [6.24, 2.995, 24.086], [6.239, 4.424, 21.961], [4.165, 5.911, 17.725], [4.163, 7.343, 19.851], [6.239, 8.826, 19.83], [6.18, 10.234, 17.704], [4.164, 5.914, 21.981], [4.16, 7.335, 24.107], [6.241, 8.826, 24.085], [6.241, 10.262, 21.958], [8.313, 0.01, 26.235], [8.319, 1.497, 28.417], [2.088, 2.951, 28.371], [2.081, 4.441, 26.291], [8.32, 11.749, 30.476], [8.272, 1.462, 32.556], [2.102, 2.974, 32.616], [2.081, 4.46, 30.435], [8.319, 5.909, 26.241], [8.32, 7.354, 28.357], [2.082, 8.827, 28.346], [2.133, 10.246, 26.218], [8.316, 5.92, 30.486], [0.0, 7.34, 32.624], [2.082, 8.826, 32.602], [2.081, 10.27, 30.478], [4.161, 0.025, 26.242], [4.161, 1.454, 28.371], [6.232, 2.962, 28.364], [6.241, 4.405, 26.233], [4.163, 11.754, 30.483], [4.228, 1.417, 32.612], [6.24, 2.995, 32.605], [6.239, 4.424, 30.479], [4.165, 5.911, 26.243], [4.163, 7.343, 28.369], [6.239, 8.826, 28.348], [6.18, 10.234, 26.222], [4.164, 5.914, 30.499], [4.16, 7.335, 32.625], [6.241, 8.826, 32.603], [6.241, 10.262, 30.476]]}, "superlattice_after_relaxing": {"cell_A": [[8.323, 0.0, 0.0], [0.0, 11.77, 0.0], [0.0, 0.0, 33.682]], "symbols": ["In", "P", "In", "P", "In", "P", "In", "P", "In", "P", "In", "P", "In", "P", "In", "P", "In", "P", "In", "P", "In", "P", "In", "P", "In", "P", "In", "P", "In", "P", "In", "P", "In", "P", "In", "P", "In", "P", "In", "P", "In", "P", "In", "P", "In", "P", "In", "P", "In", "P", "In", "P", "In", "P", "In", "P", "In", "P", "In", "P", "In", "P", "In", "P", "Cd", "Se", "Mg", "Se", "Mg", "Se", "Cd", "Se", "Mg", "Se", "Mg", "Se", "Mg", "Se", "Mg", "Se", "Mg", "Se", "Mg", "Se", "Mg", "Se", "Mg", "Se", "Mg", "Se", "Mg", "Se", "Mg", "Se", "Mg", "Se", "Cd", "Se", "Mg", "Se", "Mg", "Se", "Cd", "Se", "Mg", "Se", "Mg", "Se", "Mg", "Se", "Mg", "Se", "Mg", "Se", "Mg", "Se", "Mg", "Se", "Mg", "Se", "Mg", "Se", "Mg", "Se", "Mg", "Se", "Mg", "Se"], "positions_A": [[-0.004, -0.061, 1.132], [-0.002, 1.525, 3.113], [2.081, 2.992, 3.115], [2.081, 4.459, 1.042], [0.0, 0.051, 5.198], [0.0, 1.521, 7.279], [2.081, 2.992, 7.286], [2.081, 4.458, 5.203], [-0.0, 0.049, 9.359], [-0.0, 1.516, 11.442], [2.081, 2.99, 11.443], [2.081, 4.464, 9.366], [-0.001, 0.05, 13.531], [-0.0, 1.52, 15.602], [2.101, 2.915, 15.503], [2.082, 4.481, 13.514], [-0.021, 5.856, 1.135], [-0.002, 7.42, 3.128], [2.081, 8.893, 3.091], [2.08, 10.291, 0.972], [-0.0, 5.932, 5.203], [-0.0, 7.404, 7.284], [2.081, 8.877, 7.277], [2.081, 10.346, 5.192], [-0.0, 5.936, 9.369], [-0.0, 7.406, 11.454], [2.08, 8.881, 11.447], [2.08, 10.348, 9.361], [-0.001, 5.952, 13.554], [-0.001, 7.349, 15.675], [2.084, 8.769, 15.519], [2.083, 10.353, 13.534], [4.165, -0.061, 1.126], [4.164, 1.524, 3.11], [6.242, 3.004, 3.09], [6.242, 4.407, 0.969], [4.161, 0.051, 5.199], [4.161, 1.52, 7.283], [6.242, 2.992, 7.278], [6.242, 4.457, 5.19], [4.161, 0.049, 9.367], [4.161, 1.515, 11.455], [6.241, 2.99, 11.443], [6.242, 4.463, 9.362], [4.161, 0.062, 13.556], [4.161, 1.467, 15.675], [6.221, 2.916, 15.511], [6.239, 4.479, 13.517], [4.182, 5.856, 1.138], [4.164, 7.42, 3.13], [6.242, 8.893, 3.106], [6.242, 10.279, 0.983], [4.162, 5.932, 5.202], [4.161, 7.404, 7.282], [6.242, 8.877, 7.281], [6.242, 10.349, 5.2], [4.161, 5.936, 9.366], [4.161, 7.409, 11.446], [6.242, 8.881, 11.447], [6.242, 10.348, 9.363], [4.161, 5.953, 13.54], [4.161, 7.338, 15.664], [6.238, 8.769, 15.516], [6.239, 10.353, 13.533], [8.322, 0.073, 17.655], [8.322, 1.457, 19.926], [2.089, 2.903, 19.853], [2.081, 4.383, 17.746], [8.32, 11.706, 21.972], [8.268, 1.419, 24.047], [2.098, 2.937, 24.086], [2.085, 4.427, 21.902], [8.323, 5.895, 17.715], [8.321, 7.304, 19.861], [2.082, 8.775, 19.871], [2.122, 10.234, 17.761], [8.31, 5.871, 21.98], [-0.001, 7.304, 24.105], [2.084, 8.783, 24.091], [2.084, 10.235, 21.978], [4.16, 0.02, 17.722], [4.163, 1.416, 19.875], [6.233, 2.911, 19.879], [6.241, 4.382, 17.762], [4.167, 11.719, 21.975], [4.223, 1.373, 24.1], [6.232, 2.943, 24.098], [6.237, 4.379, 21.979], [4.161, 5.897, 17.714], [4.165, 7.3, 19.861], [6.242, 8.776, 19.86], [6.199, 10.237, 17.754], [4.173, 5.875, 21.979], [4.161, 7.294, 24.103], [6.238, 8.783, 24.088], [6.24, 10.224, 21.969], [8.315, -0.037, 26.246], [8.319, 1.465, 28.422], [2.092, 2.913, 28.351], [2.081, 4.411, 26.279], [8.322, 11.707, 30.471], [8.281, 1.4, 32.575], [2.084, 3.006, 32.675], [2.082, 4.408, 30.415], [8.311, 5.868, 26.23], [8.318, 7.31, 28.349], [2.085, 8.777, 28.349], [2.137, 10.196, 26.223], [8.314, 5.854, 30.456], [-0.001, 7.328, 32.57], [2.08, 8.841, 32.61], [2.082, 10.234, 30.454], [4.163, -0.029, 26.236], [4.163, 1.419, 28.348], [6.229, 2.926, 28.348], [6.241, 4.366, 26.226], [4.162, 11.714, 30.446], [4.205, 1.399, 32.561], [6.244, 2.956, 32.606], [6.239, 4.367, 30.465], [4.173, 5.87, 26.234], [4.166, 7.298, 28.36], [6.237, 8.781, 28.352], [6.18, 10.185, 26.225], [4.169, 5.854, 30.469], [4.162, 7.332, 32.577], [6.243, 8.843, 32.612], [6.241, 10.231, 30.454]]}, "run_times": ["r²SCAN+rVV10 relaxation of a strained layer in VASP, 2 runs (4 to 32 atoms): 53 to 3,197 s each on 16 vCPUs (AMD EPYC, Intel Xeon).", "r²SCAN and HSE06 levels of a strained layer in VASP, 2 runs (4 to 32 atoms): 90 to 1,035 s each on 16 vCPUs (AMD EPYC, Intel Xeon).", "r²SCAN levels of a strained layer, without and with spin–orbit coupling, in VASP, 2 runs (4 to 32 atoms): 52 to 397 s each on 16 vCPUs (AMD EPYC, Intel Xeon).", "r²SCAN relaxation of the superlattice in VASP (128 atoms): 2,694 s on 60 vCPUs (AMD EPYC)."]}